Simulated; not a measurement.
{"formula": "LiBaNpTe3", "space_group": "Cmcm", "property": "Bader charges", "method": {"name": "r²SCAN+rVV10, with Bader's analysis of the density", "program": "our DFT code", "known_error": "In our tests on over 100 crystals, our DFT code's and VASP's mean charges of an element differed by 0.01 e in the median, and by about 0.3 e at most, in perchlorates, where our DFT code's match a calculation with all the electrons."}, "notes": ["Sites are numbered by element in the order of the structure's list, and are given only where an element's atoms differ by 0.05 e or more.", "A Bader charge is not an oxidation state: in a salt it's usually smaller, and in an alloy it also counts how the atoms share the space.", "Our own script averages the atoms' charges, and gives any maximum of the density on a bond between two like atoms of a non-metal or metalloid to those atoms.", "The values leave out spin–orbit coupling.", "The remaining notes are on the crystal's structure and ground state.", "A partly filled 5f shell has several states in r²SCAN, and a calculation can end in one that is up to 0.1 eV per atom above the lowest, with another gap and another ranking of the magnetic orders.", "The ground state's moments on neptunium are the spins alone, without the orbital moments that spin–orbit coupling brings. The real moments on neptunium, and their order, may be quite different, or they may vanish.", "The ground state's band edges weren't searched for again with spin–orbit coupling, so its gap with that may be too wide. The ground state's two gaps alone don't show whether spin–orbit coupling has inverted the bands.", "With moments on an open 5f shell, the gap in r²SCAN+rVV10 was typically one to two thirds of HSE06's in our tests, both without spin–orbit coupling, which may narrow them.", "With spin–orbit coupling a gap in r²SCAN+rVV10 is usually too narrow, unless the bands are inverted, so it needn't be nearer the real one than the gap without.", "r²SCAN+rVV10 can choose the wrong magnetic order, or give one to a crystal that really has none."], "structure": {"cell": {"a": 4.589, "b": 14.887, "c": 11.702}, "sites": [["Li", "4c", 0, 0.4728, 0.25], ["Ba", "4c", 0, 0.7496, 0.25], ["Np", "4a", 0, 0, 0], ["Te", "4c", 0, 0.0748, 0.25], ["Te", "8f", 0, 0.3612, 0.0624]], "relaxed_in": "r²SCAN+rVV10", "starting_structure": "a calculated one from the Open Quantum Materials Database"}, "values": {"mean_charges_e": {"Li": 0.87, "Ba": 1.43, "Np": 1.66, "Te": -1.32}, "charges_of_unlike_sites_e": {"Te1": -1.37, "Te2": -1.29}, "mean_basin_volumes_Å3": {"Li": 3.8, "Ba": 29.2, "Np": 23.8, "Te": 47.7}}, "ground_state": {"method": "r²SCAN+rVV10", "program": "our DFT code", "energy_above_hull_meV_per_atom": 0, "magnetic_order": "antiferromagnetic"}, "run_times": {"this_property": ["Our DFT code, r²SCAN+rVV10 single point with Bader charges (24 atoms, 48 k-points, spin-polarised): 3.8 min on 16 vCPUs (Intel Xeon)."]}}